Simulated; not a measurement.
{"formula": "Ba3Zn6Si4TeO20", "space_group": "C2/m", "property": "electronic permittivity and Born charges", "method": {"name": "HSE06 perturbation theory, with the ions held, on the structure from r²SCAN", "program": "dft", "known_error": "In our tests of HSE06 on 19 crystals without moments, the electronic permittivity was typically 2% from the measured one, and at worst 35% too low."}, "notes": ["The indices and the reflectance, at normal incidence, hold well below the gap and above the vibrations, and the polarisability is by Clausius and Mossotti's relation. A single permittivity is a mean over directions, and the single index and the reflectance follow from the mean electronic permittivity. The principal indices are listed lowest first, and the birefringence is their spread.", "Tensors have x along a and y in the plane of a and b, and a Born tensor is that of the atom at its site's listed position, with a row for each direction of the field. An element's sites are numbered in the structure's order.", "The structure's stability wasn't tested in HSE06.", "The values leave out spin–orbit coupling.", "The remaining notes are on the crystal's structure and ground state.", "The gap in r²SCAN is typically 20 to 30% too narrow, by our tests."], "structure": {"cell": {"a": 15.968, "b": 11.499, "c": 5.139, "beta": 107.24}, "sites": [["Ba", "2a", 0, 0, 0], ["Ba", "4i", 0.2873, 0, 0.2514], ["Zn", "4h", 0, 0.3444, 0.5], ["Zn", "8j", 0.1435, 0.2798, 0.1717], ["Si", "8j", 0.1498, 0.131, 0.6575], ["Te", "2b", 0, 0.5, 0], ["O", "4i", 0.1101, 0, 0.5346], ["O", "4i", 0.4298, 0, 0.633], ["O", "8j", 0.0707, 0.3818, 0.8931], ["O", "8j", 0.09, 0.2258, 0.4488], ["O", "8j", 0.141, 0.1362, 0.9639], ["O", "8j", 0.2493, 0.3657, 0.3406]], "relaxed_in": "r²SCAN", "starting_structure": "a calculated one from the Materials Project"}, "values": {"electronic_permittivity": 3.07, "refractive_index": 1.75, "principal_refractive_indices": [1.741, 1.748, 1.771], "birefringence": 0.03, "reflectance_below_the_gap": 0.075, "electronic_polarisability_Å3_per_formula_unit": 44.0, "electronic_permittivity_tensor": [[3.05, 0, 0.01], [0, 3.03, 0], [0.01, 0, 3.14]], "born_charges_e": [{"site": "Ba1", "mean": 2.79, "tensor": [[3.2, 0, 0.15], [0, 2.53, 0], [0.13, 0, 2.63]]}, {"site": "Ba2", "mean": 2.75, "tensor": [[2.99, 0, 0.12], [0, 2.25, 0], [0.21, 0, 3.0]]}, {"site": "Zn1", "mean": 2.3, "tensor": [[2.14, 0, -0.18], [0, 2.35, 0], [-0.09, 0, 2.43]]}, {"site": "Zn2", "mean": 2.1, "tensor": [[1.97, -0.1, 0.18], [-0.05, 2.2, -0.1], [0.02, -0.04, 2.12]]}, {"site": "Si", "mean": 3.12, "tensor": [[3.04, -0.18, -0.1], [-0.1, 3.24, -0.09], [0.02, -0.29, 3.08]]}, {"site": "Te", "mean": 4.78, "tensor": [[4.72, 0, -0.55], [0, 4.65, 0], [-0.4, 0, 4.97]]}, {"site": "O1", "mean": -1.99, "tensor": [[-1.4, 0, -0.18], [0, -2.86, 0], [-0.21, 0, -1.7]]}, {"site": "O2", "mean": -2.01, "tensor": [[-1.76, 0, -0.32], [0, -1.67, 0], [-0.31, 0, -2.59]]}, {"site": "O3", "mean": -1.92, "tensor": [[-1.93, 0.53, 0.03], [0.5, -1.88, -0.01], [0.05, -0.01, -1.96]]}, {"site": "O4", "mean": -1.9, "tensor": [[-1.79, 0.44, 0.03], [0.44, -2.02, 0.49], [0.01, 0.51, -1.89]]}, {"site": "O5", "mean": -1.94, "tensor": [[-1.74, 0.15, 0.32], [0.09, -1.86, -0.25], [0.26, -0.1, -2.22]]}, {"site": "O6", "mean": -1.87, "tensor": [[-2.51, -0.09, -0.08], [-0.11, -1.5, -0.08], [-0.1, -0.07, -1.6]]}]}, "ground_state": {"method": "r²SCAN", "program": "dft", "energy_above_hull_meV_per_atom": 0, "magnetic_order": "none"}, "run_times": {"this_property": ["HSE06 single point (34 atoms, 9 k-points): 27 s on 16 vCPUs (AMD EPYC).", "HSE06 DFPT permittivity and Born charges with their ground state (34 atoms, 9 k-points, further k-points of its own for the field's response): 2.1 min on 16 vCPUs (AMD EPYC).", "Together these used 42 vCPU-minutes."]}}